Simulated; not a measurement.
{"material": "amorphous La₀.₉Zr₀.₁O₁.₅₅ on GaN", "family": "amorphous insulators on GaN and silicon carbide", "design": {"channel": "GaN", "host": "La", "guest": "Zr", "share": 0.1, "nitrogen": 0}, "what": "one cell of amorphous La₀.₉Zr₀.₁O₁.₅₅", "formula": "La32Zr4O56", "method": "Quenched from the melt with the learned potential PET-MAD, which also gave the vibrations, and relaxed with its cell in r²SCAN (our DFT code). The gap with vibrations is from one snapshot, so its difference from the gap at rest is noisy. A gap is at Γ. It passes over one filled level for every 20 anions, and up to as many empty ones that are spread over fewer than ten atoms. The optical permittivity is from r²SCAN in VASP.", "check_against_measurements": {"summary": "Barriers for holes were compared with 18 photoemission values from three groups, mostly of simple oxides on GaN. A change of insulator within one group's values was 0.63 eV off, against 1.03 eV for predicting no change, but among the metal oxides alone it was hardly better than predicting no change. Barriers for electrons failed the same check (1.6 eV off, no better than no change), and oxynitrides, the interface's own dipole and the other properties are unchecked.", "properties": {"barrier for holes": {"bar": "missed, with an error in a change of 0.63 eV, where 0.5 was allowed and predicting no change gives 1.03", "least_change_taken_as_resolved": "0.65 eV"}}, "failed": {"barrier for electrons": "an error in a change of 1.63 eV, against a bar of 0.50 and 1.60 for predicting no change"}}, "known_limit": "Against 12 measured cases on GaN and SiC, ten of this method's conduction edges were within about 0.8 eV, as often high as low. MgO's was about 3 eV too low, and that of an oxide of Al and Ti 1.5 eV too high. So a change in the barrier for electrons between insulators was no better than predicting none.", "caveats": ["By our own rule, a cell is partly crystallised if its cations' strongest Bragg peak is over half a perfect crystal's. Glassy ones have 0.15 to 0.4 of it, and some lie between.", "The hybrid's gaps of these glasses can miss those of real films by about 2 eV either way. Silica's is 9.9 eV against a measured 8.9 (Afanas'ev and Stesmans, 2000), and MgO's barriers on GaN are 2.3 eV for holes and 0.1 for electrons, against a measured 1.2 and 2.8 (Supardan and colleagues, 2019)."], "quench_ps": 13.8, "partly_crystallised": true, "density_g_cm3": 6.198, "optical_permittivity_zz": 4.339, "gap_ev": {"r2scan": 3.834, "hse06": 4.819, "dielectric_dependent_pbe0": 5.39, "dielectric_dependent_pbe0_with_vibrations": 5.335}, "cations": {"La": {"anions_around": 6.531, "median_bond_angstrom": 2.455}, "Zr": {"anions_around": 5.75, "median_bond_angstrom": 2.113}}, "largest_force_left_ev_angstrom": 0.033, "structure_from_learned_potential": {"lattice_angstrom": [[11.484, 0.0, 0.0], [0.0, 11.484, 0.0], [0.0, 0.0, 11.484]], "sites_fractional": [["O", 0.3797, 0.1085, 0.5641], ["O", 0.249, 0.0958, 0.2593], ["Zr", 0.6693, 0.9754, 0.1197], ["La", 0.7294, 0.5417, 0.1932], ["O", 0.0376, 0.7523, 0.7604], ["La", 0.521, 0.2305, 0.6634], ["La", 0.176, 0.7115, 0.3504], ["La", 0.4854, 0.2277, 0.0262], ["O", 0.1938, 0.5332, 0.4751], ["O", 0.0293, 0.2534, 0.5065], ["O", 0.3883, 0.9455, 0.3702], ["O", 0.6295, 0.9496, 0.9486], ["O", 0.6492, 0.7297, 0.7814], ["La", 0.3529, 0.5664, 0.1256], ["La", 0.5757, 0.7281, 0.989], ["O", 0.0912, 0.2425, 0.0128], ["O", 0.047, 0.8871, 0.2845], ["O", 0.5006, 0.5357, 0.8918], ["O", 0.7851, 0.8762, 0.2099], ["La", 0.7249, 0.5489, 0.5214], ["La", 0.7651, 0.0927, 0.8425], ["O", 0.2296, 0.7315, 0.1319], ["O", 0.2454, 0.9412, 0.7649], ["Zr", 0.3826, 0.1363, 0.3832], ["O", 0.1358, 0.7841, 0.533], ["O", 0.9883, 0.6286, 0.3169], ["O", 0.6658, 0.3535, 0.1166], ["La", 0.8679, 0.803, 0.3935], ["O", 0.1663, 0.5413, 0.9614], ["O", 0.4846, 0.8441, 0.6592], ["La", 0.1801, 0.1031, 0.8916], ["O", 0.0236, 0.1289, 0.7484], ["O", 0.3695, 0.0648, 0.0028], ["O", 0.5535, 0.1867, 0.4306], ["O", 0.3369, 0.2204, 0.7956], ["La", 0.016, 0.3972, 0.9095], ["La", 0.206, 0.2219, 0.6151], ["O", 0.9091, 0.9887, 0.4874], ["O", 0.5287, 0.8705, 0.1583], ["O", 0.8034, 0.7267, 0.5905], ["La", 0.6971, 0.4271, 0.9028], ["Zr", 0.6761, 0.8558, 0.65], ["O", 0.1512, 0.9457, 0.013], ["O", 0.3697, 0.6445, 0.329], ["La", 0.467, 0.6445, 0.7129], ["La", 0.2193, 0.2814, 0.1723], ["La", 0.9718, 0.9139, 0.1011], ["O", 0.9226, 0.4763, 0.5348], ["O", 0.7397, 0.6069, 0.9961], ["La", 0.3195, 0.931, 0.1494], ["La", 0.0449, 0.4179, 0.3834], ["La", 0.9166, 0.3127, 0.6595], ["O", 0.2756, 0.2767, 0.4265], ["La", 0.1931, 0.7622, 0.8972], ["La", 0.3904, 0.4716, 0.4439], ["La", 0.0944, 0.5975, 0.6389], ["O", 0.9772, 0.7466, 0.9988], ["O", 0.4273, 0.4155, 0.6413], ["La", 0.8525, 0.7045, 0.8318], ["O", 0.8239, 0.9117, 0.7489], ["La", 0.8715, 0.2444, 0.1257], ["La", 0.0178, 0.936, 0.6594], ["O", 0.3997, 0.7954, 0.9164], ["La", 0.5395, 0.762, 0.3449], ["La", 0.3097, 0.9065, 0.562], ["La", 0.7333, 0.0937, 0.4834], ["La", 0.4512, 0.9688, 0.8274], ["O", 0.1932, 0.4806, 0.2263], ["O", 0.157, 0.0388, 0.5354], ["O", 0.8265, 0.0543, 0.0442], ["La", 0.0578, 0.0831, 0.3724], ["O", 0.9159, 0.4453, 0.1005], ["O", 0.6269, 0.0309, 0.6914], ["La", 0.0436, 0.5996, 0.1211], ["O", 0.7324, 0.2491, 0.6251], ["O", 0.6239, 0.4343, 0.3607], ["O", 0.7768, 0.2125, 0.317], ["O", 0.8434, 0.2785, 0.9084], ["La", 0.3137, 0.431, 0.8352], ["O", 0.5989, 0.2351, 0.8588], ["O", 0.5497, 0.6251, 0.165], ["O", 0.4339, 0.2657, 0.2474], ["O", 0.2682, 0.6265, 0.7435], ["O", 0.8631, 0.4978, 0.7907], ["O", 0.5314, 0.6208, 0.5206], ["O", 0.7242, 0.6621, 0.3569], ["Zr", 0.6134, 0.2786, 0.2843], ["O", 0.604, 0.1241, 0.1678], ["O", 0.348, 0.3742, 0.0328], ["O", 0.0318, 0.2509, 0.2546], ["O", 0.1231, 0.3933, 0.7314], ["O", 0.6719, 0.8929, 0.4735]]}, "structure_after_r2scan": {"lattice_angstrom": [[11.412, -0.003, -0.037], [-0.003, 11.307, -0.1], [-0.037, -0.1, 11.849]], "sites_fractional": [["O", 0.3852, 0.1149, 0.5563], ["O", 0.2597, 0.0907, 0.2524], ["Zr", 0.6696, 0.972, 0.1203], ["La", 0.7264, 0.5401, 0.188], ["O", 0.0356, 0.7497, 0.761], ["La", 0.5255, 0.2304, 0.666], ["La", 0.1816, 0.719, 0.357], ["La", 0.4913, 0.2342, 0.0274], ["O", 0.1984, 0.5289, 0.4762], ["O", 0.0294, 0.2584, 0.5101], ["O", 0.3847, 0.9389, 0.378], ["O", 0.6309, 0.9373, 0.9531], ["O", 0.6483, 0.7193, 0.7705], ["La", 0.3465, 0.5681, 0.13], ["La", 0.5712, 0.7208, 0.9821], ["O", 0.0887, 0.2458, 0.0127], ["O", 0.045, 0.8919, 0.2912], ["O", 0.5023, 0.524, 0.8708], ["O", 0.7872, 0.8797, 0.2116], ["La", 0.7306, 0.5485, 0.5105], ["La", 0.776, 0.0876, 0.8462], ["O", 0.2218, 0.7381, 0.1434], ["O", 0.2474, 0.9405, 0.7717], ["Zr", 0.3871, 0.1328, 0.3797], ["O", 0.143, 0.7861, 0.538], ["O", 0.9932, 0.6324, 0.3207], ["O", 0.6709, 0.3432, 0.1189], ["La", 0.8669, 0.8073, 0.3907], ["O", 0.1662, 0.5478, 0.969], ["O", 0.4834, 0.8434, 0.6666], ["La", 0.1723, 0.1065, 0.8852], ["O", 0.9897, 0.1148, 0.7641], ["O", 0.3666, 0.0744, 0.9967], ["O", 0.5569, 0.1836, 0.4227], ["O", 0.3299, 0.221, 0.7904], ["La", 0.0126, 0.4055, 0.9153], ["La", 0.2197, 0.2422, 0.6075], ["O", 0.9106, 0.9929, 0.4903], ["O", 0.5321, 0.8621, 0.1584], ["O", 0.8035, 0.7331, 0.5808], ["La", 0.6978, 0.4248, 0.8934], ["Zr", 0.6747, 0.855, 0.6479], ["O", 0.1488, 0.951, 0.0097], ["O", 0.3727, 0.6435, 0.3274], ["La", 0.467, 0.6336, 0.6986], ["La", 0.2207, 0.2759, 0.1717], ["La", 0.9767, 0.9188, 0.1089], ["O", 0.9303, 0.4837, 0.5388], ["O", 0.739, 0.6034, 0.9903], ["La", 0.3261, 0.9309, 0.1363], ["La", 0.0454, 0.4209, 0.3823], ["La", 0.9183, 0.3179, 0.6594], ["O", 0.2682, 0.2668, 0.416], ["La", 0.1875, 0.7633, 0.8987], ["La", 0.3917, 0.4628, 0.4301], ["La", 0.0987, 0.5993, 0.6373], ["O", 0.9744, 0.7511, 0.001], ["O", 0.409, 0.4029, 0.6245], ["La", 0.8501, 0.707, 0.8343], ["O", 0.8203, 0.9035, 0.7507], ["La", 0.8782, 0.2443, 0.1253], ["La", 0.0128, 0.9341, 0.6584], ["O", 0.3904, 0.8062, 0.9403], ["La", 0.5391, 0.7682, 0.344], ["La", 0.3134, 0.9162, 0.5708], ["La", 0.7348, 0.0986, 0.4843], ["La", 0.4509, 0.9702, 0.8366], ["O", 0.1927, 0.4784, 0.2305], ["O", 0.1565, 0.0476, 0.5527], ["O", 0.8253, 0.0525, 0.0455], ["La", 0.0653, 0.0861, 0.3835], ["O", 0.9184, 0.4486, 0.1104], ["O", 0.6348, 0.0349, 0.6886], ["La", 0.0428, 0.6083, 0.128], ["O", 0.7256, 0.2745, 0.6188], ["O", 0.6494, 0.4287, 0.3524], ["O", 0.7759, 0.1891, 0.3065], ["O", 0.8433, 0.2819, 0.9161], ["La", 0.3103, 0.4308, 0.8422], ["O", 0.5972, 0.2271, 0.8595], ["O", 0.5453, 0.6143, 0.1506], ["O", 0.4352, 0.2835, 0.2564], ["O", 0.2704, 0.6236, 0.7506], ["O", 0.8643, 0.4969, 0.791], ["O", 0.5321, 0.6118, 0.5146], ["O", 0.7222, 0.6648, 0.3499], ["Zr", 0.6186, 0.2715, 0.2794], ["O", 0.5822, 0.1146, 0.1683], ["O", 0.3464, 0.3759, 0.0341], ["O", 0.0352, 0.2453, 0.2581], ["O", 0.1177, 0.3903, 0.7398], ["O", 0.6661, 0.8983, 0.4764]]}, "run_times": ["r²SCAN and HSE06 on the channel's crystal in our DFT code (4 atoms): 11 s on 16 vCPUs (Intel Xeon).", "melt, quench and vibrations of the glass with PET-MAD, 6 runs (92 atoms): 1,346 to 2,226 s each on 4 vCPUs (AMD EPYC).", "r²SCAN relaxation of the glass in our DFT code, 6 runs (92 atoms): 296 to 988 s each on 16 vCPUs (AMD EPYC, Intel Xeon).", "levels of the glass in our DFT code, once with HSE06 and twice with dielectric-dependent PBE0, 6 runs (92 atoms): 270 to 587 s each on 16 vCPUs (AMD EPYC, Intel Xeon).", "melt and quench of the insulator on the channel with PET-MAD, 10 runs (274 atoms): 1,052 to 1,967 s each on 16 vCPUs (AMD EPYC).", "r²SCAN relaxation of the stack in our DFT code, 10 runs (364 atoms): 692 to 1,546 s each on 16 vCPUs (AMD EPYC, Intel Xeon)."]}